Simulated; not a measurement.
{"material": "CoAl(110) on CaZrO₃(001) (orthorhombic perovskite structure)", "family": "metal films on oxides and halides", "design": {"metal": "CoAl(110)", "substrate": "CaZrO3(001)"}, "interface": "CoAl(110) on CaZrO₃(001) (orthorhombic perovskite structure)", "metal_structure": "caesium chloride", "model": "A clean film on a clean face, at 0 K. It is strained to a common cell with at least six of its atoms to a layer, and never to a smaller one or a multiple of that, even where the two lattices match, so it usually meets the face at many different sites. The work of adhesion is the work to part them, or twice the metal's surface energy if that is less. The contact angle follows from it by the Young–Dupré equation.", "method": "r²SCAN+rVV10 with PAW at 450 eV, in the DFT code. The learned potential PET-MAD searched for the face's reconstruction and the film's placing, and DFT relaxed the lowest that it found, with the ceramic's lower half held and the film's outer layers rigid. There is no dipole correction. Each material's crystal and surface energy, and an insulator's band edges, were calculated once beforehand, and aren't among this design's timed runs.", "check_against_measurements": {"summary": "The work of adhesion was compared with published wetting, mostly read at second hand (Harding 1970, Ogino 1973, Li 1992, Gladkikh 2015, and others). Nearly all is of liquid drops, whose works were divided by 0.78, the median ratio of the liquids' measured tensions to the calculated surface energies. On 46 pairs, changes were 0.73 J/m² off, against 0.84 for predicting none, but changes of substrate alone were no better than predicting none, and Fe, Co and Ni on silica came out about 1 J/m² too low. So the least change is supported only for a change of metal. A single contact angle, fitted to all pairs, does better, at 0.60. Pairs that reacted in the laboratory were left out, though some are allowed here, such as Ti on MgO. The angle was not scored, and the height and the barrier are unchecked. Three pairs that were found later, on Y₂O₃ and BaTiO₃, were missed by 0.4 to 0.6 J/m², and leave those figures nearly as they are. Only 16 of the listed crystals were compared, so the rest are unchecked, as are films of Sb, Bi and compounds.", "properties": {"work of adhesion": {"bar": "missed, with an error in a change of 0.73 J/m² where at most 0.45 was allowed, and 73% of signs right where 80% were needed", "least_change_taken_as_resolved": "0.8 J/m²"}}, "failed": {"a work of adhesion's change between two substrates": "an error in a change of 0.68 J/m², against a bar of 0.45 and 0.60 for predicting no change"}}, "warnings": ["The film is perfectly ordered, and none of its elements is let gather at a face. Its contact angle is only formal."], "caution": "Some of these results are doubtful; see the notes after them.", "work_of_adhesion_J_per_m2": 1.5, "work_to_part_J_per_m2": 1.5, "work_to_part_before_sides_relax_J_per_m2": 2.69, "work_to_part_by_PET_MAD_J_per_m2": 1.14, "given_back_as_sides_relax_J_per_m2": {"film": 0.18, "ceramic": 1.01}, "contact_angle_degrees": 116, "metal_surface_energy_J_per_m2": 2.67, "ceramic_surface_energy_mean_of_both_faces_J_per_m2": 1.5, "first_layer_above_highest_ceramic_atom_angstrom": 1.49, "first_layer_to_nearest_ceramic_atom": {"Al–O": {"least_angstrom": 1.89, "mean_angstrom": 2.47, "film_atoms": 4, "film_atoms_near_the_least": 2, "near_means_within_angstrom": 0.35}, "Al–Ca": {"least_angstrom": 2.96, "mean_angstrom": 3.28, "film_atoms": 4, "film_atoms_near_the_least": 2, "near_means_within_angstrom": 0.35}, "Al–Zr": {"least_angstrom": 3.06, "mean_angstrom": 3.55, "film_atoms": 4, "film_atoms_near_the_least": 2, "near_means_within_angstrom": 0.35}, "Co–O": {"least_angstrom": 1.91, "mean_angstrom": 2.59, "film_atoms": 4, "film_atoms_near_the_least": 2, "near_means_within_angstrom": 0.35}, "Co–Ca": {"least_angstrom": 3.43, "mean_angstrom": 3.7, "film_atoms": 4, "film_atoms_near_the_least": 2, "near_means_within_angstrom": 0.35}, "Co–Zr": {"least_angstrom": 2.78, "mean_angstrom": 3.06, "film_atoms": 4, "film_atoms_near_the_least": 2, "near_means_within_angstrom": 0.35}}, "in_the_top_angstrom_of_a_cell_of_the_bare_face": "4 O, 2 Ca and 2 Zr", "area_angstrom2": 46.0, "film_principal_strains": [0.0213, 0.0026], "angle_as_laid_between_film_shortest_in_plane_bond_and_face_shortest_repeat_degrees": 54.2, "k_mesh": [5, 3, 1], "electron_barrier_with_HSE06_edges_eV": 1.86, "ceramic_HSE06_gap_on_its_mesh_eV": 5.66, "barrier_range_over_the_middle_atoms_eV": 0.76, "barrier_definition": "The bulk's HSE06 conduction edge, lined up on the electrostatic potential at the slab's middle atoms, less the slab's r²SCAN+rVV10 Fermi level. The range is the span of those atoms' line-ups. That span is between single sites of a thin, relaxed slab, and isn't the mean's error. In 173 test designs the innermost atoms alone moved the mean by at most about 0.25 eV.", "bulk_HSE06_and_r2SCAN_edges_seconds_on_16_CPUs": 69, "crystals": ["CaZrO₃ is indexed in Pnma, with a = 5.755 Å, b = 7.991 Å, c = 5.565 Å, as DFT relaxed it. It started from the Crystallography Open Database's entry 1532747, which PET-MAD relaxed first.", "CoAl is indexed in Pm-3m, with a = 2.818 Å, as DFT relaxed it. It started from the Materials Project's entry mp-284, which PET-MAD relaxed first."], "structure_relaxed_by_PET_MAD": {"cell_angstrom": [[5.755, 0.0, 0.0], [0.0, 7.991, 0.0], [0.0, 0.0, 28.855]], "elements": ["O", "O", "O", "Ca", "Zr", "Zr", "Ca", "O", "O", "O", "O", "O", "O", "Ca", "Zr", "Zr", "Ca", "O", "O", "O", "O", "O", "O", "Ca", "Zr", "Zr", "Ca", "O", "O", "O", "O", "O", "O", "Ca", "Zr", "Zr", "Ca", "O", "O", "O", "Al", "Al", "Al", "Al", "Co", "Co", "Co", "Co", "Al", "Al", "Al", "Al", "Co", "Co", "Co", "Co", "Al", "Al", "Al", "Al", "Co", "Co", "Co", "Co", "Al", "Al", "Al", "Al", "Co", "Co", "Co", "Co"], "positions_angstrom": [[4.909, 3.932, 5.5], [4.909, 0.064, 5.5], [2.657, 5.993, 5.687], [0.242, 1.998, 6.229], [3.162, 7.918, 6.335], [3.162, 4.067, 6.335], [0.3, 5.993, 6.01], [2.628, 1.997, 6.313], [1.221, 4.354, 7.431], [1.222, 7.632, 7.431], [3.927, 4.357, 8.133], [3.927, 7.628, 8.133], [5.479, 1.998, 8.465], [2.573, 5.993, 9.084], [0.063, 0.003, 9.065], [0.062, 3.992, 9.065], [3.201, 1.997, 9.221], [0.223, 5.993, 9.666], [1.729, 3.535, 10.206], [1.729, 0.461, 10.206], [4.621, 3.538, 10.838], [4.605, 0.482, 10.77], [3.116, 5.97, 11.338], [0.277, 1.956, 11.853], [2.91, -0.005, 11.879], [2.904, 3.979, 11.893], [5.515, 6.012, 11.997], [2.626, 1.992, 12.423], [1.163, 4.389, 13.105], [1.169, 7.571, 12.956], [4.005, 4.363, 13.682], [4.15, 7.536, 13.527], [5.446, 1.996, 14.13], [2.626, 6.113, 14.517], [0.058, 8.054, 14.806], [-0.024, 3.985, 14.782], [3.096, 1.977, 14.598], [6.165, 5.986, 15.197], [1.546, 3.084, 15.876], [1.977, 0.225, 15.4], [9.265, 2.148, 17.524], [9.238, 6.133, 17.456], [6.329, 2.174, 17.268], [6.216, 6.102, 17.116], [7.75, 4.196, 17.445], [7.767, 0.132, 17.307], [10.574, 4.117, 17.497], [10.644, 0.18, 17.411], [9.176, 4.14, 19.41], [9.193, 0.129, 19.372], [6.32, 4.136, 19.364], [6.325, 0.128, 19.334], [7.741, 2.112, 19.392], [7.738, 6.134, 19.369], [10.662, 2.134, 19.44], [10.658, 6.136, 19.407], [9.198, 2.131, 21.363], [9.198, 6.126, 21.363], [6.321, 2.131, 21.363], [6.321, 6.126, 21.363], [7.76, 4.129, 21.363], [7.76, 0.133, 21.363], [10.637, 4.129, 21.363], [10.637, 0.133, 21.363], [9.198, 4.129, 23.355], [9.198, 0.133, 23.355], [6.321, 4.129, 23.355], [6.321, 0.133, 23.355], [7.76, 2.131, 23.355], [7.76, 6.126, 23.355], [10.637, 2.131, 23.355], [10.637, 6.126, 23.355]]}, "structure_relaxed_by_DFT": {"cell_angstrom": [[5.755, 0.0, 0.0], [0.0, 7.991, 0.0], [0.0, 0.0, 28.855]], "elements": ["O", "O", "O", "Ca", "Zr", "Zr", "Ca", "O", "O", "O", "O", "O", "O", "Ca", "Zr", "Zr", "Ca", "O", "O", "O", "O", "O", "O", "Ca", "Zr", "Zr", "Ca", "O", "O", "O", "O", "O", "O", "Ca", "Zr", "Zr", "Ca", "O", "O", "O", "Al", "Al", "Al", "Al", "Co", "Co", "Co", "Co", "Al", "Al", "Al", "Al", "Co", "Co", "Co", "Co", "Al", "Al", "Al", "Al", "Co", "Co", "Co", "Co", "Al", "Al", "Al", "Al", "Co", "Co", "Co", "Co"], "positions_angstrom": [[4.909, 3.932, 5.5], [4.909, 0.064, 5.5], [2.657, 5.993, 5.687], [0.242, 1.998, 6.229], [3.162, 7.918, 6.335], [3.162, 4.067, 6.335], [0.3, 5.993, 6.01], [2.628, 1.997, 6.313], [1.221, 4.354, 7.431], [1.222, 7.632, 7.431], [3.927, 4.357, 8.133], [3.927, 7.628, 8.133], [5.479, 1.998, 8.465], [2.573, 5.993, 9.084], [0.063, 0.003, 9.065], [0.062, 3.992, 9.065], [3.201, 1.997, 9.221], [0.223, 5.993, 9.666], [1.729, 3.535, 10.206], [1.729, 0.461, 10.206], [4.624, 3.535, 10.829], [4.608, 0.482, 10.762], [3.11, 5.969, 11.332], [0.282, 1.952, 11.847], [2.913, -0.003, 11.874], [2.907, 3.978, 11.887], [5.512, 6.017, 11.99], [2.628, 1.99, 12.418], [1.164, 4.397, 13.104], [1.173, 7.553, 12.95], [3.99, 4.366, 13.678], [4.15, 7.525, 13.509], [5.425, 1.994, 14.111], [2.602, 6.126, 14.468], [0.048, 8.056, 14.782], [-0.034, 3.982, 14.752], [3.079, 1.993, 14.597], [6.151, 5.983, 15.216], [1.498, 3.06, 15.877], [1.964, 0.236, 15.375], [9.3, 2.14, 17.515], [9.262, 6.147, 17.421], [6.343, 2.173, 17.278], [6.22, 6.11, 17.106], [7.764, 4.205, 17.418], [7.788, 0.135, 17.282], [10.578, 4.124, 17.494], [10.663, 0.18, 17.408], [9.192, 4.144, 19.389], [9.21, 0.131, 19.345], [6.332, 4.142, 19.336], [6.344, 0.132, 19.302], [7.758, 2.122, 19.366], [7.755, 6.135, 19.342], [10.683, 2.136, 19.428], [10.67, 6.139, 19.385], [9.213, 2.135, 21.338], [9.213, 6.13, 21.338], [6.336, 2.135, 21.338], [6.336, 6.13, 21.338], [7.774, 4.133, 21.338], [7.774, 0.137, 21.338], [10.652, 4.133, 21.338], [10.652, 0.137, 21.338], [9.213, 4.133, 23.33], [9.213, 0.137, 23.33], [6.336, 4.133, 23.33], [6.336, 0.137, 23.33], [7.774, 2.135, 23.33], [7.774, 6.13, 23.33], [10.652, 2.135, 23.33], [10.652, 6.13, 23.33]]}, "notes_on_the_results": {"warnings": ["The ceramic's top, from which the height is taken, is at its highest O, and 0.38 Å above the bare face's. Of the atoms in its outer 1 Å, 1 of 4 O has risen by 0.38 Å, 1 of 2 Zr has risen by 0.12 Å, 2 of 4 O have sunk by 0.12 to 0.58 Å and 2 of 2 Ca have sunk by 0.17 to 0.51 Å. The rest have kept their heights within 0.1 Å."]}, "run_times": ["search of a film's placings with PET-MAD (72 atoms): 66 s on 16 vCPUs (AMD EPYC).", "r²SCAN+rVV10 relaxation of a slab, 5 runs (32 to 72 atoms): 20 to 444 s each on 16 vCPUs (AMD EPYC, Intel Xeon).", "r²SCAN+rVV10 levels of a slab (72 atoms): 39 s on 16 vCPUs (Intel Xeon)."]}